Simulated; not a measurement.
{"formula": "CaSe", "space_group": "Fm-3m", "property": "relaxed structure and ground state", "method": {"name": "PBE+D3", "program": "dft", "in_general": "The crystal is relaxed with density functional theory in a plane-wave PAW code, using PBE+D3, with spin. That is PBE, a GGA functional, with the D3(BJ) correction for dispersion forces. DFT starts from a learned potential's guess (PET-MAD or PET-OMat) where that lies near the starting structure, and from the starting structure too where the guess goes far. A few collinear magnetic orders are tried wherever a moment survives, and the relaxation keeps the starting symmetry unless such an order lowers it. All this is at 0 K, for perfectly ordered crystals, without zero-point energy, spin–orbit coupling or a Hubbard U."}, "structure": {"cell": {"a": 5.87}, "sites": [["Ca", "4a", 0, 0, 0], ["Se", "4b", 0.5, 0.5, 0.5]], "relaxed_in": "PBE+D3", "starting_structure": "a measured one from the Crystallography Open Database", "before_relaxation": {"space_group": "Fm-3m", "cell": {"a": 5.91}, "sites": [["Ca", "4a", 0, 0, 0], ["Se", "4b", 0.5, 0.5, 0.5]]}}, "values": {"volume_Å3_per_atom": 25.28, "density_g_per_cm3": 3.91, "formation_energy_eV_per_atom": -2.105, "band_gap_eV": 1.98, "least_direct_gap_eV": 2.93, "magnetic_order": "none"}, "measured": ["Measured at an unlisted temperature: a = 5.910 Å (Wyckoff, Crystal Structures, volume 1, 1963; COD 9008607). That cell is probably in the old kX units, and so may be 0.2% too short. The relaxed volume is 2.0% smaller."], "notes_on_the_results": {"notes": ["Relaxed CaSe: space group Fm-3m, 2 atoms in the primitive cell, 25.28 Å³ per atom, 3.91 g/cm³", "Neighbours: Ca has 6 Se at 2.93 Å [CaSe₆ octahedron]. Se has 6 Ca at 2.93 Å.", "Formation energy: −2.105 eV per atom, from fcc Ca (space group Fm-3m) and trigonal Se (space group P3_121).", "Magnetism: no moments survive from a start with parallel spins.", "Band gap (PBE+D3): 1.98 eV, indirect, from Γ to X. The least direct gap is 2.93 eV, at X."]}, "run_times": {"this_calculation": ["The learned potential PET-MAD, first guess at the structure, which DFT may not use (2 atoms): 12 s on 4 vCPUs (Intel Xeon).", "PBE+D3 single point, 2 runs (2 atoms): 1 s (6×6×6 k-mesh, spin-polarised) and 2 s (9×9×9 k-mesh) on 4 vCPUs (Intel Xeon).", "PBE+D3 relaxation (2 atoms, 6×6×6 k-mesh, 5 steps): 2 s on 4 vCPUs (Intel Xeon).", "PBE+D3 single point with band energies, 2 runs (2 atoms, 6×6×6 k-mesh): 1 s (bands at 6 k-points) and 2 s (bands at 46 k-points) on 4 vCPUs (Intel Xeon).", "s-dftd3, D3 dispersion energies at several volumes (2 atoms): 1 s on 4 vCPUs (AMD EPYC).", "Together these used 84 vCPU-seconds."]}}